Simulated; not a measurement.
{"formula": "CoNiAl2", "space_group": "P4/mmm", "property": "magnetocrystalline anisotropy and orbital moments", "method": {"name": "r²SCAN with spin–orbit coupling, in the projected form, by second variation, summed by tetrahedra", "program": "dft", "known_error": "On 20 ferromagnetic metals in our tests, given their measured structures and orders, it had the measured easy direction for 16 and the anisotropy constant within a factor of two for 10, but another order can reverse its sign. r²SCAN has no unique form for spins that can tilt. On 60 random magnets with small cells, in the DFT code but with smearing, older PAW data and coarser k-meshes, the spin–orbit part in its multicollinear form, which we trust less, differed from the projected form's by a median of 21%, and had the other sign for 6. In the projected form, second variation came within 10% of self-consistent runs for 56 of the 58 of those that had both."}, "notes": ["The anisotropy is for 0 K, and includes the dipolar energy. We haven't tested the orbital moments against measurements.", "The remaining notes are on the crystal's structure and ground state.", "r²SCAN can give a metal moments that are too large, or that the real one lacks, and can choose the wrong order."], "structure": {"cell": {"a": 2.869, "c": 5.641}, "sites": [["Co", "1a", 0, 0, 0], ["Ni", "1b", 0, 0, 0.5], ["Al", "2h", 0.5, 0.5, 0.2446]], "relaxed_in": "r²SCAN", "starting_structure": "a calculated one from the Materials Project"}, "values": {"anisotropy_constant_MJ_per_m3": -0.062, "anisotropy_energy_meV_per_magnetic_atom": -0.018, "easy_plane_at_right_angles_to": "c", "direction_is_clear_of_the_k_point_error": true, "spin_magnetisation_T": 0.18, "orbital_moments_μB": {"spins along c": {"Co": 0.02, "Ni": 0.003}, "spins along a": {"Co": 0.026, "Ni": 0.006}}}, "ground_state": {"method": "r²SCAN", "program": "dft", "energy_above_hull_meV_per_atom": 0, "magnetic_order": "ferromagnetic"}, "notes_on_the_results": {"notes": ["Spin–orbit coupling is added to the collinear state by second variation. In r²SCAN the spin moments within atomic spheres are Co 0.79, Ni 0.11 μB.", "The spins lie in the plane at right angles to c. Along c they cost 0.0179 meV per magnetic atom more, so K = −0.062 MJ/m³, to within about 0.007 from the k-points and how they are summed.", "In meV per magnetic atom, the energy along a less that along c is made of −0.0166 from spin–orbit coupling in second variation with smearing, +0.0010 from removing the smearing and −0.0023 from the dipolar fields between the atoms (without a sample's shape). Half the change in each element's spin–orbit energy is Co −0.0217, Ni +0.0049, Al +0.0004. That splits what two elements cause together equally between them, and would add up to the first part if second order were exact.", "Orbital moments are means over a site's atoms, projected on orthogonalised (Löwdin) atomic orbitals, in second variation, and positive where parallel to the atom's spin.", "The anisotropy field 2|K|/M would be 0.85 T, but no field, magnetic hardness or energy product is given as a value where μ₀M is under 0.2 T.", "The dipolar part is summed over the spin density of the run without spin–orbit coupling. It leaves out each atom's field on itself, taking an atom to be all the points that lie nearest to it. With touching spheres as the atoms, it would be −0.0020 meV per magnetic atom, in place of −0.0023.", "In its projected form, r²SCAN sees the spin density only along the direction that is being tested, so a tilt of the spins away from that direction has no exchange field.", "The finest k-mesh has 9,464 points. The directions' energies are summed on it by tetrahedra, which have no smearing but converge more slowly with the k-mesh. The density, the spin and orbital moments and the elements' shares have a Gaussian smearing of 0.1 eV. The PAW data and the cutoff, of 561 eV, are the defaults of the DFT code."]}, "run_times": {"this_property": ["r²SCAN single point (4 atoms, 1,183 k-points, spin-polarised): 12 s on 4 vCPUs (Intel Xeon).", "NumPy and SciPy, dipolar sum over the spin density: 2 s on 4 vCPUs (Intel Xeon).", "r²SCAN single point with force-theorem magnetic anisotropy, continued from the converged state (4 atoms, 1,183 k-points, 9,464-point k-mesh for the non-self-consistent bands, spin-polarised): 76 s on 4 vCPUs (Intel Xeon).", "Together these used 6.0 vCPU-minutes."]}}